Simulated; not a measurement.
{"formula": "ZrTaTe4", "space_group": "C2/m", "property": "optical response and colour of a metal", "method": {"name": "r²SCAN+rVV10", "program": "dft", "known_error": "In our tests on 21 metals, its reflectance near 633 nm missed the measured one by 4 percentage points in the median, but by 19 to 28 in copper, TiN and AuAl₂, and in an earlier test by 38 in VN."}, "notes": ["The spectrum is that of independent particles, without local fields or spin–orbit coupling. The free electrons' damping isn't calculated, but taken as 0.1 eV. The transitions between bands are smeared by 0.1 eV, and their lifetimes, which would smooth peaks and dips, are left out.", "A reflectance is a flat surface's at normal incidence, and the colour is that of its mirror reflection in daylight. They and ε are means over polarisations. The film is free-standing and has that mean ε, and the sunlight is AM1.5G. The sphere is far smaller than the wavelength, and a value for a range is a mean over photon energy. The dip is the lowest clear local minimum from 390 to 750 nm, and its place is only rough.", "Local fields would change ε most for light polarised perpendicular to its layers.", "The lowest plasmon is taken as the first energy at which ε₁ rises through zero with an ε₂ under 2, or under 5 if that zero is sharp. The strongest peak of energy loss can lie far higher. Over 8 eV ε₁ often grazes zero, so the plasmon can be many eV wide, and another zero could have counted. Its energy hasn't been tested against measurement."], "values": {"unscreened_plasma_energy_of_free_electrons_eV": 3.58, "least_unscreened_plasma_energy_over_polarisations_eV": 1.43, "polarisation_of_plasmon_and_onset": "in the direction in which the crystal conducts best", "lowest_plasmon_eV": 17.75, "interband_onset_eV": null, "reflectance_percent": {"450 nm": 29, "550 nm": 29, "633 nm": 37, "650 nm": 39}, "permittivity_at_633_nm": {"ε1": 2.8, "ε2": 6.5}, "dip_in_reflectance": {"wavelength_nm": 520, "reflectance_percent": 27}, "interband_ε2": {"0.5 eV": 21, "0.75 eV": 19, "1 eV": 16, "1.25 eV": 14, "1.5 eV": 8.5, "2 eV": 6.2, "3 eV": 5.7, "5 eV": 11}, "colour_CIELAB": {"L*": 62, "a*": 7, "b*": 3, "C*": 8}, "sunlight_absorbed_by_an_opaque_piece_percent": 57, "daylight_through_a_10_nm_film_percent": 56, "width_of_hyperbolic_range_eV": 0.16, "absorption_of_a_small_sphere_in_water_um2_per_um3": {"400 to 700 nm": 17, "700 to 1350 nm": 8.4}, "mean_interband_ε2_from_800_to_2500_nm": 16}, "structure": {"cell": {"a": 15.185, "b": 3.835, "c": 6.649, "beta": 116.31}, "sites": [["Zr", "2a", 0, 0, 0], ["Ta", "2d", 0, 0.5, 0.5], ["Te", "4i", 0.1301, 0, 0.4726], ["Te", "4i", 0.3676, 0, 0.0412]], "relaxed_in": "r²SCAN+rVV10", "starting_structure": "a calculated one from the Alexandria database"}, "ground_state": {"method": "r²SCAN+rVV10", "program": "dft", "energy_above_hull_meV_per_atom": 40, "magnetic_order": "none"}, "notes_on_the_results": {"notes": ["The free electrons' plasma energy is 3.58 eV (4.3 along b, 4.2 along c and 1.4 perpendicular to the bc plane). The plasmon is given for light polarised in the direction in which the crystal conducts best. That polarisation's ε₁ first rises through zero at 2.10 eV, but with an ε₂ of 6.5 that is too damped to count as a plasmon. The lowest zero that is sharp, or has little loss, is the plasmon at 17.75 eV.", "Up to 8 eV, the mean ε₂ of the transitions between bands has local peaks of 22 at 0.6 eV and 11 at 5.0 eV. For light polarised in the direction in which the crystal conducts best, the ε₂ of the transitions between bands is already over 1 at 0.3 eV, the lowest energy that is looked at, so no onset is given. A clear window, in which it stays under 1 just above the plasmon, is looked for only where the plasmon lies under 5 eV.", "At 633 nm, by axis, ε is −1.1 + 7.3i along b, −1.1 + 6.3i along c and 11 + 5.7i perpendicular to the bc plane. Depending on the polarisation, the reflectance runs from 32 to 41%, a contrast of 9 points.", "Between 0.5 and 5 eV, a small sphere of it in water absorbs with its most prominent peak at 2.08 eV, where its cross-section for each volume is 20 μm² per μm³ and ε is −0.15 + 5.9i for the polarisation that absorbs most. By 5 eV that cross-section has risen further, to 38. The sphere's plasmon needs ε₁ near −3.5 and a small ε₂.", "From 0.36 eV to 0.52 eV the crystal is hyperbolic: ε₁ is negative for one polarisation and positive for another, and in both larger in size than ε₂. The loss matters least at 0.43 eV, where ε is −71 + 42i along b and 15 + 10i perpendicular to the bc plane. Its lower end is set by the positive ε₁, and just beyond it ε is 7.6 + 8.2i perpendicular to the bc plane. Its upper end is set by the positive ε₁, and just beyond it ε is 17 + 17i perpendicular to the bc plane."]}, "run_times": {"this_property": ["r²SCAN+rVV10 single point with independent-particle optics (6 atoms, 384 k-points, 104 bands, k·p interpolation between the k-points): 83 s on 4 vCPUs (AMD EPYC)."]}}